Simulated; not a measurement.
{"subject": "a clean grain boundary", "material": "TiO2 (rutile)", "boundary": "(301)[010] symmetric tilt boundary", "method": "Plane-wave PAW DFT in our DFT code, at 0 K, without vibrations or spin–orbit coupling. The cell is a periodic bicrystal of 138 atoms, with two equivalent boundaries about 16 Å apart. r²SCAN relaxed its atoms (to 0.01 eV/Å, from a shaken start in place of the program's test for saddles) and its third vector, with the other two held at r²SCAN's bulk lattice. The boundary's energy is the bicrystal's excess over the perfect crystal, on the same k-points in the plane. The work of separation is the energy to part one boundary into two faces in the same repeat, so it has no plastic work and no larger reconstruction. The faces are as the cut leaves them, and may keep part of the boundary. r²SCAN relaxed the faces on a coarser mesh, and their energy is on the bicrystal's. The values in HSE06 and PBEsol are single points on r²SCAN's structures, scaled evenly to each method's own bulk volume. The bicrystal's mesh has 12 k-points (6 in HSE06), a Gaussian smearing of 0.01 eV is extrapolated to none, and the smooth cutoff's middle is 540 eV in r²SCAN, 510 eV in HSE06 and 510 eV in PBEsol. The search for lower electronic states was on for these energies.", "search": "Potentials only proposed the structures. 643 trials, many with annealing, varied the grains' slide and the boundary's number of atoms, in one coincidence cell alone, at the crystal's own composition. Most ran on the learned potential NEP89, and the learned potential PET-MAD ranked the best. The first two searches, which were independent, ended on the same energy. r²SCAN relaxed 3 candidates, and this is the lowest that ended soundly, or the simplest within 0.003 J/m² plus 0.7% of it. The cut is the weakest that the potential found among 53 flat and wavy ones, with the two weakest compared in r²SCAN.", "lab_check": "Too few measurements could be compared to pass or fail our energies of oxides' boundaries. The mean error of r²SCAN was 0.83 J/m² for 2 loosely measured polycrystals, MgO and Al₂O₃ (45% of their size). Two or three ordered boundaries stood for each.", "our_tests": "These are of samples from all our crystals. Of 62 boundaries searched again, about three times as long and from other seeds, 4 fell by 3 to 5% in energy and no other by over 1%. In 30, grains 1.7 times as thick changed the energy by 1.3% on average (at most 6.5%), and the excess volume by 0.03 Å (10% of its mean). Relaxing 13 again, with no symmetry and the program's own tolerances and test for saddles, left 12 within 0.5%, while one grain of the other transformed. On six, VASP's r²SCAN was within 3% of our DFT code's in the work of separation, and in the energy within 4%, or 0.003 J/m² for a twin of 0.02.", "doubts": ["Its work of separation is an upper bound, as a larger repeat or a further search may find a weaker cut.", "Some of these results are doubtful; see the notes after them."], "geometry": {"relation": "The upper grain is the lower one turned by 180° about the boundary's normal.", "disorientation_deg": 55, "lower_grain's_directions": {"x": "[010]", "y": "[-103]"}, "r²SCAN_lattice_constants_A": [4.596, 4.596, 2.953], "in_series": ["symmetric tilt about [010], at 125° (the tilt angle, which is 0° on (001))", "twins by 180° about the boundary's normal"]}, "boundary_energy_J_m2": {"r²SCAN": 0.169, "HSE06": 0.162, "PBEsol": 0.143}, "work_of_separation_J_m2": {"r²SCAN": 2.08, "HSE06": 1.78, "PBEsol": 1.84}, "agreement": "The methods agree on the sign of the boundary's energy, and span 15% of r²SCAN's value. The methods agree on the sign of the work of separation, and span 14% of r²SCAN's value.", "r²SCAN_plain_faces": {"about": "r²SCAN relaxed the perfect crystal's slab, 14 Å thick or more and in its smallest repeat, at the flat cut on this plane that the potential found weakest. Where the grains' planes differ, it's the mean of their two slabs. Those faces may be polar, and then lie far above the reconstructed ones that a real crystal would have. The work to those faces is the work of that cleaving less the boundary's energy.", "work_of_cleaving_the_perfect_crystal_J_m2": 2.32, "work_of_separation_to_those_faces_J_m2": 2.15}, "r²SCAN_form": {"about": "A bond joins unlike atoms within 2.48 Å, so any between like atoms go uncounted. An atom is disturbed if its nearest shells, of twelve or more atoms, lie, as a root mean square, over a tenth of the shortest bond from their places in either grain. A hole's radius is the distance from its middle to the nearest nucleus. Counts are for one boundary.", "excess_volume_A3_per_A2": 0.14, "repeat_in_coincidence_cells": 1, "repeat's_area_A2": 45.9, "the_boundary's_plane_is": "a mirror", "disturbed_atoms_per_nm2": 39.2, "net_bonds_missing_per_nm2": 0.0, "bonds_cut_in_separation_per_nm2": 17.4, "shortest_distances_A": {"bicrystal": {"O–O": 2.53, "O–Ti": 1.86, "Ti–Ti": 2.92}, "bulk": {"O–O": 2.54, "O–Ti": 1.95, "Ti–Ti": 2.95}}, "roomiest_hole's_radius_A": {"bicrystal": 2.01, "bulk": 1.82}}, "r²SCAN_sites": {"about": "The 7 most disturbed of the boundary's unlike sites, and then the bulk's.", "columns": ["element", "height_over_the_boundary_A", "in_each_repeat", "bonds", "shortest_bond_A", "mean_bond_A", "voronoi_volume_A3", "bader_charge_e"], "rows": [["O", 0.0, 2, 3, 1.86, 1.99, 12.5, -1.18], ["Ti", 0.01, 2, 6, 1.86, 1.99, 7.9, 2.37], ["O", 0.0, 2, 3, 1.89, 1.97, 12.2, -1.15], ["Ti", 1.48, 4, 6, 1.87, 1.97, 7.7, 2.35], ["O", 1.36, 4, 3, 1.9, 1.98, 11.8, -1.17], ["O", 1.46, 4, 3, 1.87, 1.97, 12.2, -1.18], ["O", 2.87, 4, 3, 1.93, 1.96, 11.9, -1.2], ["Ti", "bulk", null, 6, 1.95, 1.96, 7.6, 2.38], ["O", "bulk", null, 3, 1.95, 1.96, 11.8, -1.19]]}, "band_edges_eV": {"about": "The bicrystal's levels are of its sampled k-points alone, which can miss their extremes by tenths of an eV, and a level within about 0.05 eV of an edge can't be told from it. The grains' edges are the perfect crystal's, aligned by the potentials at the atoms in their middles, and where the grains differ, the edge nearer to midgap is taken, and their offset alone narrows the cell's gap. A level beyond its edge, or a gap wider than the crystal's, comes from that sampling or the thin grains, and means only that no level was found in the gap there.", "r²SCAN": {"gap": 2.37, "the_perfect_crystal's_gap": 2.22, "highest_filled_level_over_the_valence_edge": -0.08, "lowest_empty_level_over_the_conduction_edge": 0.09}, "HSE06": {"gap": 3.56, "the_perfect_crystal's_gap": 3.41, "highest_filled_level_over_the_valence_edge": -0.09, "lowest_empty_level_over_the_conduction_edge": 0.08}, "PBEsol": {"gap": 2.01, "the_perfect_crystal's_gap": 1.86, "highest_filled_level_over_the_valence_edge": -0.08, "lowest_empty_level_over_the_conduction_edge": 0.09}}, "r²SCAN_other_forms": [{"repeat_in_coincidence_cells": 1, "boundary_energy_J_m2": 0.283, "excess_volume_A3_per_A2": 0.16}, {"repeat_in_coincidence_cells": 1, "boundary_energy_J_m2": 0.298, "excess_volume_A3_per_A2": 0.24}], "r²SCAN_structure": {"about": "The relaxed bicrystal, in Cartesian Å. One boundary lies at z = 15.82, and the other at about 1.", "cell": [[4.596, 0.0, 0.0], [0.0, 9.98, 0.0], [0.0, -2.625, 31.559]], "atoms": ["Ti 4.56 0.43 0.71", "Ti 2.33 5.42 0.71", "O 1.14 8.97 0.71", "O 1.16 3.98 0.71", "O 3.17 7.35 0.72", "O 3.73 2.36 0.72", "O 3.59 4.91 2.07", "O 3.31 -0.08 2.07", "O 0.98 1.47 2.18", "O 1.31 6.46 2.18", "Ti 0.04 3.09 2.22", "Ti 2.26 8.08 2.22", "O 3.65 7.51 3.41", "O 3.24 2.52 3.41", "Ti 2.33 0.79 3.44", "Ti 4.57 5.78 3.44", "O 1.35 9.11 3.58", "O 0.94 4.12 3.58", "O 3.22 5.15 4.78", "O 3.67 0.16 4.78", "Ti 4.59 8.41 4.91", "Ti 2.30 3.42 4.91", "O 1.38 1.73 4.95", "O 0.92 6.72 4.95", "O 3.68 2.78 6.12", "O 3.21 7.77 6.12", "Ti 0.01 1.06 6.18", "Ti 2.29 6.05 6.18", "O 1.39 4.33 6.32", "O 0.91 9.32 6.32", "O 3.21 0.41 7.48", "O 3.69 5.40 7.48", "Ti 2.31 8.67 7.63", "Ti 4.58 3.68 7.63", "O 1.39 6.95 7.69", "O 0.91 1.96 7.69", "O 3.21 3.03 8.84", "O 3.69 8.02 8.84", "Ti 2.28 1.31 8.91", "Ti 0.01 6.30 8.91", "O 1.39 -0.41 9.05", "O 0.91 4.58 9.05", "O 3.21 5.65 10.21", "O 3.69 0.66 10.21", "Ti 4.59 8.92 10.35", "Ti 2.31 3.93 10.35", "O 0.91 7.20 10.42", "O 1.38 2.21 10.42", "O 3.22 8.26 11.58", "O 3.68 3.26 11.58", "Ti 0.00 1.57 11.63", "Ti 2.30 6.57 11.63", "O 1.38 4.83 11.76", "O 0.92 -0.16 11.76", "O 3.24 0.87 12.96", "O 3.65 5.86 12.96", "Ti 2.27 -0.79 13.09", "Ti 0.03 4.20 13.09", "O 0.95 2.47 13.12", "O 1.35 7.46 13.12", "Ti 4.56 6.89 14.32", "Ti 2.34 1.90 14.32", "O 3.61 8.51 14.35", "O 3.28 3.52 14.35", "O 1.01 5.07 14.46", "O 1.29 0.08 14.46", "O 1.43 2.63 15.82", "O 0.87 7.62 15.82", "O 3.46 1.01 15.82", "O 3.43 6.00 15.82", "Ti 0.04 -0.43 15.83", "Ti 2.26 4.56 15.83", "O 1.01 5.07 17.18", "O 1.29 0.08 17.18", "O 3.61 8.51 17.28", "O 3.28 3.52 17.28", "Ti 4.54 6.89 17.30", "Ti 2.36 1.90 17.30", "O 1.35 7.45 18.52", "O 0.95 2.46 18.52", "Ti 0.05 4.20 18.57", "Ti 2.25 -0.79 18.57", "O 3.65 5.86 18.69", "O 3.24 0.87 18.69", "O 0.92 -0.16 19.88", "O 1.38 4.83 19.88", "Ti 0.00 1.57 19.98", "Ti 2.30 6.56 19.98", "O 3.68 3.26 20.05", "O 3.21 8.25 20.05", "O 1.39 2.21 21.22", "O 0.91 7.20 21.22", "Ti 2.33 3.93 21.32", "Ti 4.57 -1.06 21.32", "O 3.21 5.65 21.43", "O 3.68 0.66 21.43", "O 0.91 4.58 22.58", "O 1.39 -0.41 22.58", "Ti 0.03 6.30 22.69", "Ti 2.27 1.31 22.69", "O 3.21 3.03 22.79", "O 3.69 8.02 22.79", "O 1.39 6.95 23.94", "O 0.90 1.96 23.94", "Ti 2.30 -1.31 24.05", "Ti 0.00 3.68 24.05", "O 3.20 0.41 24.16", "O 3.69 5.40 24.16", "O 1.39 4.33 25.30", "O 0.91 -0.66 25.30", "Ti 4.57 1.06 25.41", "Ti 2.32 6.05 25.41", "O 3.69 2.78 25.52", "O 3.21 7.77 25.52", "O 1.39 1.71 26.67", "O 0.91 6.70 26.67", "Ti 2.27 3.43 26.78", "Ti 0.03 -1.56 26.78", "O 3.21 5.15 26.88", "O 3.68 0.16 26.88", "O 0.92 4.09 28.04", "O 1.38 -0.90 28.04", "Ti 4.59 5.79 28.12", "Ti 2.30 0.80 28.12", "O 3.68 7.52 28.22", "O 3.22 2.53 28.22", "O 0.94 1.50 29.41", "O 1.35 6.49 29.41", "Ti 4.55 3.15 29.53", "Ti 2.35 -1.84 29.53", "O 3.25 -0.10 29.58", "O 3.65 4.89 29.58", "Ti 0.06 0.47 30.80", "Ti 2.24 5.46 30.80", "O 0.99 -1.15 30.81", "O 1.31 3.84 30.81", "O 3.59 2.28 30.92", "O 3.31 7.27 30.92"]}, "notes_on_the_results": {"doubts": ["In our r²SCAN runs a stack of (101) twins, which is the α-PbO₂ structure, lies below rutile, so a boundary can gain by growing it."]}, "run_times": ["search for the boundary's low forms, on the learned potential NEP89 (in LAMMPS) and the learned potential PET-MAD, 2 runs: 514 to 583 s each on 16 vCPUs (AMD EPYC).", "r²SCAN relaxation of the bulk, in our DFT code (6 atoms): 9 s on 16 vCPUs (AMD EPYC).", "r²SCAN relaxation of one form of the boundary, with single points of it and of the perfect crystal, in our DFT code, 3 runs (132 to 144 atoms): 172 to 280 s each on 16 vCPUs (AMD EPYC, Intel Xeon).", "r²SCAN single points of the bicrystal and the perfect crystal, in our DFT code (138 atoms): 23 s on one H100.", "search for the weakest cut, on the learned potential PET-MAD (138 atoms): 228 s on 16 vCPUs (AMD EPYC).", "r²SCAN relaxation and single point of the cleaved cell, in our DFT code, 3 runs (66 to 138 atoms): 294 to 1,391 s each on 16 vCPUs (Intel Xeon).", "HSE06 relaxation of the bulk, in our DFT code (6 atoms): 50 s on 16 vCPUs (AMD EPYC).", "HSE06 single points of the bicrystal and the perfect crystal, in our DFT code (138 atoms): 76 s on one H100.", "HSE06 single point of the cleaved cell, in our DFT code (138 atoms): 63 s on one H100.", "PBEsol relaxation of the bulk, in our DFT code (6 atoms): 7 s on 16 vCPUs (AMD EPYC).", "PBEsol single points of the bicrystal and the perfect crystal, in our DFT code (138 atoms): 130 s on 16 vCPUs (AMD EPYC).", "PBEsol single point of the cleaved cell, in our DFT code (138 atoms): 348 s on 16 vCPUs (Intel Xeon).", "r²SCAN single points of the bicrystal and the perfect crystal, in our DFT code, 2 runs (132 to 144 atoms): 594 to 1,097 s each on 16 vCPUs (Intel Xeon).", "search for the perfect crystal's weakest flat cut, on the learned potential PET-MAD (66 atoms): 70 s on 8 vCPUs (Intel Xeon)."]}